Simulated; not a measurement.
{"formula": "K2B2S7", "space_group": "C2/c", "property": "lattice thermal conductivity", "of": {"temperature_K": 300}, "method": {"name": "the phonons' Boltzmann equation with three-phonon, four-phonon and isotope scattering, and wave-like tunnelling between branches, on forces from r²SCAN", "program": "The DFT code, phono3py 4.13 and FourPhonon 1.3, with our own scripts for the force constants", "known_error": "In our test of r²SCAN near 300 K on 44 crystals that are bonded in three dimensions, it lay typically 13% above single crystals' measured values and 50% above polycrystals', and one in ten was off by a factor of 2."}, "notes": ["The conductivity is a mean over directions, for the perfect lattice as it is at 0 K, whether or not that survives to this temperature.", "The force constants were fitted to the forces in 70 randomly displaced supercells, with Born charges found by perturbation theory with r²SCAN.", "The strongest bonds set the cubic forces' share, which says little of a loosely held atom.", "The carriers' medians are weighted by the heat that each mode carries, and that of the free path needn't be the product of the other two. These medians follow whichever modes still carry the heat, so more scattering can raise them.", "The carriers' speed along a direction is only its part that way, and the figures that name no direction are of the mean.", "Branches are counted from the lowest at each wavevector.", "The phonons' mesh has 270 wavevectors, and a listed mode's share of the heat is that of all its equivalent wavevectors together. The modes nearest Γ also stand for the longer waves that the mesh misses, so their shares, and those of the lowest frequencies, depend on the mesh.", "Tunnelling between branches is in the conductivity, and is left out of the shares of the heat and of the medians.", "An element's sites are numbered in the order in which the structure lists them.", "Wavevectors q are in the reciprocal axes of the conventional cell.", "The remaining notes are on the crystal's structure and ground state.", "The gap in r²SCAN is typically 20 to 30% too narrow, by our tests."], "structure": {"cell": {"a": 14.943, "b": 6.846, "c": 11.811, "beta": 123.06}, "sites": [["K", "8f", 0.1012, 0.2307, 0.0228], ["B", "8f", 0.1164, 0.2756, 0.3512], ["S", "4e", 0, 0.4552, 0.25], ["S", "8f", 0.0773, 0.02, 0.2704], ["S", "8f", 0.1368, 0.2943, 0.5253], ["S", "8f", 0.2305, 0.3769, 0.3408]], "relaxed_in": "r²SCAN", "starting_structure": "a measured one from the Crystallography Open Database"}, "values": {"conductivity_W_per_m_K": 1.2, "conductivity_by_axis_W_per_m_K": {"a": 1.3, "b": 0.73, "c": 0.96}, "principal_conductivities_W_per_m_K": [0.73, 0.78, 2.2], "isotopically_pure_conductivity_W_per_m_K": 1.2, "conductivity_in_100_nm_grains_W_per_m_K": 1.0, "conductivity_by_axis_within_one_100_nm_grain_W_per_m_K": {"a": 1.1, "b": 0.59, "c": 0.78}, "frequency_below_which_heat_is_carried_in_100_nm_grains_cm-1": {"50%": 42, "90%": 175}, "percent_of_heat_by_the_lowest_three_branches_in_100_nm_grains": 59, "lattice_thermal_diffusivity_mm2_per_s": 0.84, "isochoric_heat_capacity_MJ_per_m3_K": 1.46, "heat_carriers": {"median_free_path_nm": 14, "median_speed_km_per_s": 2.2, "median_lifetime_ps": 6.1, "percent_of_heat_capacity_that_carries_half_the_heat": 0.96}, "heat_carriers_along_the_best_direction": {"median_speed_km_per_s": 2.1, "median_lifetime_ps": 4.2, "percent_of_heat_capacity_that_carries_half_the_heat": 0.99}, "heat_carriers_along_the_worst_direction": {"median_speed_km_per_s": 1.4, "median_lifetime_ps": 8.8, "percent_of_heat_capacity_that_carries_half_the_heat": 0.28}, "frequency_below_which_heat_is_carried_cm-1": {"50%": 36, "90%": 163}, "percent_of_heat_by_frequency_cm-1": {"0 to 25": 24, "25 to 50": 40, "50 to 75": 13, "75 to 100": 4, "100 to 125": 3, "125 to 150": 5, "150 to 175": 4, "175 to 200": 2, "200 to 225": 1, "225 to 250": 1, "over 250": 5}, "percent_of_heat_by_branch": {"1": 20, "2": 22, "3": 23, "4": 4, "5": 4, "6": 1, "7 to 66": 25}, "modes_that_carry_the_most_heat": [{"branch": 3, "at": "q = (0, 0, 1/5)", "equivalent_wavevectors": 2, "frequency_cm-1": 33, "speed_km_per_s": 5.2, "lifetime_ps": 15, "percent_of_heat": 4.5}, {"branch": 3, "at": "q = (1/3, 0, −1/5)", "equivalent_wavevectors": 2, "frequency_cm-1": 30, "speed_km_per_s": 5.3, "lifetime_ps": 10, "percent_of_heat": 3.7}, {"branch": 3, "at": "q = (1/3, 1/9, −1/5)", "equivalent_wavevectors": 4, "frequency_cm-1": 32, "speed_km_per_s": 4.4, "lifetime_ps": 8.8, "percent_of_heat": 3.3}, {"branch": 3, "at": "q = (0, 1/9, 1/5)", "equivalent_wavevectors": 4, "frequency_cm-1": 37, "speed_km_per_s": 4.5, "lifetime_ps": 7.3, "percent_of_heat": 2.7}, {"branch": 2, "at": "q = (1/3, 0, −1/5)", "equivalent_wavevectors": 2, "frequency_cm-1": 20, "speed_km_per_s": 2.9, "lifetime_ps": 24, "percent_of_heat": 2.5}, {"branch": 3, "at": "q = (0, 1/9, 0)", "equivalent_wavevectors": 2, "frequency_cm-1": 19, "speed_km_per_s": 3.4, "lifetime_ps": 26, "percent_of_heat": 2.5}, {"branch": 2, "at": "q = (0, 1/9, 1/5)", "equivalent_wavevectors": 4, "frequency_cm-1": 23, "speed_km_per_s": 2.6, "lifetime_ps": 20, "percent_of_heat": 2.3}, {"branch": 2, "at": "q = (1/3, 1/9, −1/5)", "equivalent_wavevectors": 4, "frequency_cm-1": 26, "speed_km_per_s": 2.8, "lifetime_ps": 13, "percent_of_heat": 1.9}], "heat_capacity_weighted_anharmonic_linewidth_percent_of_frequency": 3.0, "cubic_forces_at_classical_thermal_displacements_percent_of_harmonic": 16, "four_phonon_percent_of_heat_carrying_phonons_scattering": 12, "tunnelling_percent_of_conductivity": 16}, "ground_state": {"method": "r²SCAN", "program": "dft", "energy_above_hull_meV_per_atom": 0, "magnetic_order": "none"}, "notes_on_the_results": {"notes": ["The direction of the lowest principal value lies along b.", "The conductivity would be 12% higher without four-phonon scattering, and 1% lower in the relaxation-time approximation.", "Our own correction for the longest sound waves, which phono3py's mesh samples poorly, gives 13% of the conductivity.", "The grains' walls are taken to scatter every phonon. The conductivity in grains includes 0.20 W/(m K) of tunnelling, which was calculated again with the walls' scattering added to the modes' widths. The values by axis within one grain include tunnelling.", "Tunnelling isn't calculated again for the mean values without four-phonon scattering and with one isotope of each element, but is held at 0.20 W/(m K).", "By the fitted force constants, the lowest optical mode at Γ is 50 cm⁻¹, with 94% of its kinetic energy on S (39% on S1 and 27% on S4); and the lowest mode of the waves that double the cell, at q = (1/2, 1/2, 1/2), is 32 cm⁻¹, moving the atoms mostly along a, with 76% of its kinetic energy on S (23% on S4 and 23% on S3) and 16% on K. Under 40 cm⁻¹ the fit can be off by tens of cm⁻¹, and can hide a weak instability. A mode can be low because its atoms are heavy, so these shares needn't show which atom is held most loosely.", "A separate calculation of its harmonic spectrum, by frozen waves, found no imaginary mode at its own wavevectors."]}, "run_times": {"this_property": ["Drawing of randomly displaced supercells: 2 s on 4 vCPUs (AMD EPYC).", "r²SCAN single point, 74 runs: from 7 s (66 atoms, 4 k-points) to 28 s (110 atoms, 2×2×2 k-mesh) on 16 vCPUs (AMD EPYC), summing to 19 min.", "r²SCAN DFPT permittivity and Born charges with their ground state (22 atoms, 24 k-points, further k-points of its own for the field's response): 26 s on 16 vCPUs (AMD EPYC).", "phono3py and FourPhonon, phonon Boltzmann transport with three-phonon scattering and randomly sampled four-phonon processes, after a fit of force constants to given forces (22 atoms, 270 three-phonon q-points): 7.2 min on 16 vCPUs (AMD EPYC).", "Together these used 7.0 vCPU-hours."]}}